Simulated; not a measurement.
{"formula": "C8H8INO", "space_group": "P2_1/c", "property": "relaxed structure and formation energy", "method": {"name": "r²SCAN+rVV10", "program": "dft", "known_error": "On molecular and organic crystals with hydrogen in our tests, none with a Hubbard U, it put 14 formation energies 0.1 eV per atom below their measured enthalpies, and made volumes 5% too small, on average. Its competing phases and elements may have used any of our builds. Put on one zero, their energies agreed within 0.13 meV per atom in nine of ten, but about one magnetic run in fifty ended in another state."}, "notes": ["The values with spin–orbit coupling rest on a further run, with no atom moved. All the others leave it out.", "The hull is built from a list of measured and predicted phases of these elements, in the same method. Most of those were relaxed by a learned potential and then loosely by DFT, which in a few left the potential's cell as it was.", "The formation energy leaves out zero-point energy, which matters with so much hydrogen, and in our tests those of compounds rich in N–H bonds lay 0.06 to 0.19 eV per atom below their measured enthalpies.", "The cohesive energy is relative to free atoms, and not to free molecules.", "An organic compound can lie far above the hull and still keep, since its bonds change only over high barriers.", "The groups are judged by their atoms' distances, and leave out bonds to metals.", "A label such as C1 counts that element's sites, in the structure's order.", "The formation energy is relative to graphite, H₂ molecules, O₂ molecules, N₂ molecules and solid I₂.", "Our list of phases has no other structure of this formula, so none was compared.", "In a crystal of molecules, the gap in r²SCAN+rVV10 was typically 35 to 45% narrower than by G₀W₀ in our tests."], "values": {"formation_energy_eV_per_atom": -0.14, "energy_above_hull_meV_per_atom": 220, "cohesive_energy_eV_per_atom": 4.85, "band_gap_eV": 3.57, "gap_is_direct": true, "least_direct_gap_eV": 3.57, "density_g_per_cm3": 2.06, "volume_Å3_per_atom": 11.09, "magnetic_order": "none", "formation_energy_with_spin_orbit_eV_per_atom": -0.139, "band_gap_with_spin_orbit_eV": 3.54, "least_direct_gap_with_spin_orbit_eV": 3.55, "covalent_groups_of_non_metals_per_formula_unit": {"C8H8INO": 1}, "dimensions_of_bonding": 0, "is_polar": false, "nearest_neighbours_Å": {"H–N": 1.02, "C–H": 1.08, "C–O": 1.23, "C–C": 1.39, "C–I": 2.1}, "neighbours": {"C1": "1 O at 1.23 Å, 1 N at 1.35 Å and 1 C at 1.50 Å", "C2": "2 C at 1.40 Å and 1 N at 1.40 Å", "C3": "3 H at 1.09 Å and 1 C at 1.50 Å", "C4, C5, C6 and C7": "1 H at 1.08 Å and 2 C at 1.39 to 1.40 Å (C–C–C 119 to 121°)", "C8": "2 C at 1.39 Å (121° apart) and 1 I at 2.10 Å", "H1": "1 N at 1.02 Å, facing 1 O at 1.83 Å (N–H···O 170°)", "H2, H3, H4, H5, H6, H7 and H8": "1 C at 1.08 to 1.09 Å", "O": "1 C at 1.23 Å", "N": "1 H at 1.02 Å and 2 C at 1.35 and 1.40 Å (C–N–C 128°)", "I": "1 C at 2.10 Å"}, "lowest_mixture_of_other_formulas": [{"formula": "C", "share_of_atoms": 0.395}, {"formula": "NH4I", "space_group": "P4/nmm", "share_of_atoms": 0.316, "formation_energy_eV_per_atom": -0.499, "structure_is_from": "the Materials Project"}, {"formula": "H2O", "space_group": "R-3", "share_of_atoms": 0.158, "formation_energy_eV_per_atom": -1.067, "structure_is_from": "the Materials Project"}, {"formula": "CH4", "space_group": "I-43m", "share_of_atoms": 0.132, "formation_energy_eV_per_atom": -0.258, "structure_is_from": "the Materials Project"}], "energy_above_that_mixture_meV_per_atom": 220}, "structure": {"cell": {"a": 9.236, "b": 10.335, "c": 9.293, "beta": 108.16}, "sites": [["C", "4e", 0.0477, 0.2102, 0.4906], ["C", "4e", 0.1363, 0.6088, 0.5456], ["C", "4e", 0.1627, 0.1359, 0.613], ["C", "4e", 0.1663, 0.5867, 0.7004], ["C", "4e", 0.2203, 0.5421, 0.4672], ["C", "4e", 0.2814, 0.5017, 0.7757], ["C", "4e", 0.3341, 0.0439, 0.042], ["C", "4e", 0.3656, 0.0621, 0.1972], ["H", "4e", -0.0033, 0.6828, 0.3455], ["H", "4e", 0.1014, 0.6359, 0.7622], ["H", "4e", 0.1296, 0.034, 0.6041], ["H", "4e", 0.174, 0.1712, 0.7265], ["H", "4e", 0.1963, 0.5595, 0.347], ["H", "4e", 0.2733, 0.1425, 0.594], ["H", "4e", 0.3052, 0.0131, 0.3961], ["H", "4e", 0.3986, 0.0945, 0.98], ["O", "4e", 0.0202, 0.1812, 0.356], ["N", "4e", 0.0229, 0.6926, 0.4599], ["I", "4e", 0.4547, 0.6847, 0.1861]], "relaxed_in": "r²SCAN+rVV10", "before_relaxation": {"source": "a measured one from the Crystallography Open Database", "space_group": "P2_1/c", "cell": {"a": 9.578, "b": 10.305, "c": 9.426, "beta": 109.28}, "sites": [["C", "4e", 0.0451, 0.2118, 0.4875], ["C", "4e", 0.1392, 0.6105, 0.5464], ["C", "4e", 0.1578, 0.1359, 0.6083], ["C", "4e", 0.1717, 0.5867, 0.6996], ["C", "4e", 0.2197, 0.5462, 0.4681], ["C", "4e", 0.2856, 0.502, 0.7728], ["C", "4e", 0.332, 0.039, 0.041], ["C", "4e", 0.3652, 0.0597, 0.1945], ["H", "4e", 0.003, 0.688, 0.364], ["H", "4e", 0.1162, 0.6281, 0.7537], ["H", "4e", 0.1278, 0.0446, 0.6026], ["H", "4e", 0.1647, 0.171, 0.707], ["H", "4e", 0.1971, 0.5613, 0.3635], ["H", "4e", 0.2544, 0.1426, 0.5941], ["H", "4e", 0.3088, 0.0135, 0.3774], ["H", "4e", 0.3858, 0.0829, 0.987], ["O", "4e", 0.0187, 0.1866, 0.354], ["N", "4e", 0.0257, 0.6947, 0.4619], ["I", "4e", 0.4587, 0.6835, 0.192]]}}, "measured": ["Measured at 120 K: a = 9.578 Å, b = 10.305 Å, c = 9.426 Å and β = 109.28° (Crystal Structure Report Archive 1388, 2008; COD 1520254). The relaxed volume is 4.0% smaller. In the measured cell, the relaxed fractional coordinates put every atom but H within 0.06 Å of its measured place, and every H within 0.21 Å. A measured place of H is often rough, above all where it was found with X-rays, which hardly see H and put it too near the atom that it is bonded to."], "notes_on_the_results": {"notes": ["DFT reaches this structure both by itself and after a learned potential has taken the relaxation's first steps. No distortion of lower symmetry was looked for, except any that an order of spins or orbitals brings, so the crystal may be unstable against one.", "The strongest bonds, judged by their lengths, form separate C₈H₈ONI groups, and the shortest contact between those is H–O at 1.83 Å. Between atoms other than H it is O–N at 2.84 Å.", "No moments survive from a start with parallel spins.", "The band gap is direct, at a point near k = (0.2, 0, −0.3). The valence bands are as high at Γ, to within 0.01 eV. Here k is in the reciprocal axes of the conventional cell."]}, "run_times": {"relaxation_and_ground_state": ["The learned potential PET-MAD, first guess at the structure, which DFT may not use (76 atoms): 29 s on 4 vCPUs (AMD EPYC).", "r²SCAN+rVV10 single point, 3 runs (76 atoms): from 11 s (8 k-points) to 25 s (12 k-points, spin-polarised) on 16 vCPUs (Intel Xeon), summing to 58 s.", "r²SCAN+rVV10 relaxation, 4 runs (76 atoms): from 25 s (48 k-points, 2 steps) to 58 s (12 k-points, 14 steps) on 16 vCPUs (Intel Xeon), summing to 2.6 min.", "r²SCAN+rVV10 single point with band energies, 3 runs (76 atoms, 16 k-points): from 24 s (bands at 11 k-points) to 43 s (bands at 55 k-points) on 16 vCPUs (Intel Xeon), summing to 1.8 min.", "r²SCAN+rVV10+SOC single point with band energies (76 atoms, 8 k-points, bands at 15 k-points): 53 s on 16 vCPUs (Intel Xeon).", "Together these used 1.7 vCPU-hours."]}}